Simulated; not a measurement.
{"formula": "Fe4OF7", "space_group": "Cmc2_1", "property": "Bader charges", "method": {"name": "r²SCAN+U (U = 2.5 eV on Fe), with Bader's analysis of the density", "program": "our DFT code", "known_error": "In our tests on over 100 crystals, our DFT code's and VASP's mean charges of an element differed by 0.01 e in the median, and by about 0.3 e at most, in perchlorates, where our DFT code's match a calculation with all the electrons."}, "notes": ["Sites are numbered by element in the order of the structure's list, and are given only where an element's atoms differ by 0.05 e or more.", "A Bader charge is not an oxidation state: in a salt it's usually smaller, and in an alloy it also counts how the atoms share the space.", "Our own script averages the atoms' charges, and gives any maximum of the density on a bond between two like atoms of a non-metal or metalloid to those atoms.", "The remaining notes are on the crystal's structure and ground state.", "In our tests on five chlorides and bromides, the gap in r²SCAN with a U was up to 1.5 eV too narrow. We have tested no fluoride, whose gap may be several eV too narrow.", "r²SCAN+U can choose the wrong magnetic order, or give one to a crystal that really has none."], "values": {"mean_charges_e": {"Fe": 1.7, "O": -1.24, "F": -0.8}, "charges_of_unlike_sites_e": {"Fe1": 2.03, "Fe2": 1.61, "Fe3": 1.59}, "mean_basin_volumes_Å3": {"Fe": 9.3, "O": 14.2, "F": 13.3}}, "structure": {"cell": {"a": 6.366, "b": 13.744, "c": 6.589}, "sites": [["Fe", "4a", 0, 0.1251, 0], ["Fe", "4a", 0, 0.3736, 0.4618], ["Fe", "8b", 0.2383, 0.1246, 0.4605], ["O", "4a", 0, 0.1279, 0.2767], ["F", "4a", 0, 0.1259, 0.6917], ["F", "4a", 0, 0.3774, 0.1559], ["F", "4a", 0, 0.3779, 0.7622], ["F", "8b", 0.2357, 0.2209, 0.9696], ["F", "8b", 0.2386, 0.0305, 0.9707]], "relaxed_in": "r²SCAN+U (U = 2.5 eV on Fe)", "starting_structure": "a calculated one from the Alexandria database"}, "ground_state": {"method": "r²SCAN+U", "program": "our DFT code", "energy_above_hull_meV_per_atom": 29, "magnetic_order": "ferrimagnetic"}, "run_times": {"this_property": ["Our DFT code, r²SCAN+U single point with Bader charges (24 atoms, 144 k-points, spin-polarised): 1.8 min on 16 vCPUs (AMD EPYC)."]}}